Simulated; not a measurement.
{"formula": "CaB3O4(OH)3·H2O", "space_group": "P2_1", "property": "refractive index and optical absorption", "method": {"name": "r²SCAN by independent particles, moved to HSE06's gap, without excitons, local fields, phonons or spin–orbit coupling", "program": "dft", "known_error": "In our tests on 54 crystals with direct gaps over 1.2 eV, it missed the refractive index measured below the gap by 3% on average, while Abbe numbers were about a quarter too high, and absorption near the edge was often only half the measured."}, "notes": ["The onsets share the error of HSE06's gap. In our tests on 19 crystals other than halides to which it gave over 6 eV, HSE06 missed the measured gap, mostly an edge of absorption, by 0.65 eV on average, and was usually too narrow.", "The remaining notes are on the crystal's structure and ground state.", "The gap in r²SCAN is typically 20 to 30% too narrow, by our tests."], "structure": {"cell": {"a": 6.063, "b": 11.202, "c": 8.726, "beta": 110.3}, "sites": [["Ca", "2a", 0.2358, 0.0015, 0.3842], ["Ca", "2a", 0.239, 0.0824, 0.8854], ["H", "2a", 0.1549, 0.7168, 0.1372], ["H", "2a", 0.178, 0.3989, 0.5613], ["H", "2a", 0.1946, 0.2674, 0.3209], ["H", "2a", 0.2017, 0.8176, 0.8279], ["H", "2a", 0.2664, 0.3255, 0.8168], ["H", "2a", 0.3627, 0.2131, 0.1682], ["H", "2a", 0.3636, 0.8759, 0.6687], ["H", "2a", 0.4775, 0.2728, 0.5396], ["H", "2a", 0.4721, 0.8186, 0.0513], ["H", "2a", 0.4686, 0.7974, 0.2805], ["B", "2a", -0.0019, 0.7438, 0.5289], ["B", "2a", 0.0008, 0.3467, 0.0279], ["B", "2a", 0.1828, 0.5116, 0.9184], ["B", "2a", 0.185, 0.5858, 0.4149], ["B", "2a", 0.3366, 0.4658, 0.212], ["B", "2a", 0.3361, 0.6255, 0.7113], ["O", "2a", 0.01, 0.7293, 0.0473], ["O", "2a", 0.0135, 0.9451, 0.0907], ["O", "2a", 0.0128, 0.1497, 0.5938], ["O", "2a", 0.0278, 0.3627, 0.5467], ["O", "2a", 0.1831, 0.5424, 0.2687], ["O", "2a", 0.1825, 0.551, 0.7709], ["O", "2a", 0.1989, 0.2164, 0.4139], ["O", "2a", 0.206, 0.8687, 0.9209], ["O", "2a", 0.224, 0.3503, 0.1636], ["O", "2a", 0.227, 0.7412, 0.6619], ["O", "2a", 0.3617, 0.5257, 0.0635], ["O", "2a", 0.3572, 0.5634, 0.5623], ["O", "2a", 0.4053, 0.276, 0.8592], ["O", "2a", 0.4003, 0.8091, 0.3665], ["O", "2a", 0.4286, 0.1329, 0.1684], ["O", "2a", 0.4285, 0.9565, 0.6677]], "relaxed_in": "r²SCAN", "starting_structure": "a calculated one from the Materials Project"}, "values": {"refractive_index_at_long_wavelengths": 1.59, "electronic_permittivity": 2.52, "refractive_index_at_589_nm": 1.6, "refractive_index_at_589_nm_by_polarisation": {"along b": 1.59, "at 28° from a": 1.59, "at 49° from c": 1.61}, "birefringence_at_long_wavelengths": 0.025, "birefringence_at_589_nm": 0.026, "abbe_number": 88, "onset_of_direct_absorption_at_1_per_μm_eV": 8.1, "onset_above_band_gap_eV": 0.53, "onset_of_direct_absorption_at_10_per_μm_eV": 9.03, "direct_absorption_at_589_nm_per_μm": 0, "efficiency_of_an_ideal_solar_cell_0.5_μm_thick_by_direct_absorption_percent": 0.0}, "measured": ["Measured on Ca2B6O11(H2O)5 (colemanite, P21/c): refractive index 1.592 (at 589 nm).", "Measured on CaB3O4(OH)3(H2O) (colemanite, P21/c): refractive index 1.59 (at 589 nm, anisotropic crystal).", "Measured on Ca2B6O11(H2O)5 (colemanite, P21/c): size of the birefringence 0.028 (single crystal, at 589 nm, natural mineral, gamma minus alpha).", "Measured on CaB3O4(OH)3(H2O) (colemanite, P21/c): size of the birefringence 0.028 (single crystal, at 589 nm)."], "ground_state": {"method": "r²SCAN", "program": "dft", "energy_above_hull_meV_per_atom": 1, "magnetic_order": "none"}, "notes_on_the_results": {"notes": ["Every transition is moved up by 1.23 eV, which makes the least direct gap 7.60 eV, as in HSE06. The band gap in HSE06 is 7.57 eV, and without phonons nothing is absorbed between the two.", "The transition across r²SCAN's least direct gap, at Γ, is weak: its Kane energy 2|p|²/m is 0.06 eV, as a mean over polarisations. The first transition at that point whose mean Kane energy is 1 eV or more lies 0.65 eV higher.", "Direct absorption that is under 1 per μm, but can still matter in a thick piece, begins at the least direct gap of 7.60 eV.", "Some polarisation reaches 1 per μm at 7.83 eV, and at 8.33 eV all of them do, a spread of 0.50 eV. The first polarisation lies at 8° from a and the last along b, 90° apart.", "Up to 15 eV, the mean ε₂, smoothed by 0.1 eV, has a peak of 2.5 at 10.5 eV."]}, "run_times": {"this_property": ["HSE06 single point with band energies (68 atoms, 12 k-points, bands at 8 k-points): 48 s on 16 vCPUs (AMD EPYC).", "r²SCAN single point with independent-particle optics (68 atoms, 40 k-points, 319 bands, k·p interpolation between the k-points): 57 s on 16 vCPUs (AMD EPYC).", "r²SCAN single point with independent-particle optics (68 atoms, 40 k-points, 1 k-point for the optics, 130 empty bands): 31 s on 16 vCPUs (AMD EPYC).", "Together these used 36 vCPU-minutes."]}}